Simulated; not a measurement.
{"formula": "V2O3F3", "space_group": "C2", "property": "band gap", "method": {"name": "HSE06, without phonons or spin–orbit coupling", "program": "dft", "known_error": "In our tests on seven magnetic oxides of Ti or V, HSE06's gap was 0.9 to 2.2 eV wider than the measured one."}, "notes": ["Whether the gap is direct is judged in the zone of the magnetic cell, which is twice as large as the crystal's primitive cell and folds its bands.", "Excitations within a partly filled d shell can absorb light far below this gap.", "The remaining notes are on the crystal's structure and ground state.", "r²SCAN+U can choose the wrong magnetic order, or give one to a crystal that really has none.", "A U can give moments to a compound with one d electron that really has none, as it does the metal SrVO₃, and VO₂, whose ions really pair."], "structure": {"cell": {"a": 8.618, "b": 5.217, "c": 8.924, "beta": 104.83}, "sites": [["V", "4c", 0.1012, 0, 0.3623], ["V", "4c", 0.1265, 0.5217, 0.8742], ["O", "2a", 0, 0.5977, 0], ["O", "2b", 0, 0.117, 0.5], ["O", "4c", 0.0387, 0.8278, 0.7479], ["O", "4c", 0.2455, 0.4661, 0.7454], ["F", "4c", 0.0512, 0.3209, 0.2541], ["F", "4c", 0.1974, 0.2093, 0.9899], ["F", "4c", 0.2013, 0.753, 0.4963]], "relaxed_in": "r²SCAN+U (U = 1 eV on V)", "starting_structure": "a calculated one from the Materials Project"}, "values": {"band_gap_eV": 2.78, "gap_type": "direct", "least_direct_gap_eV": 2.78, "sizes_of_the_largest_moments_within_atomic_spheres_μB": {"V": 0.78}}, "ground_state": {"method": "r²SCAN+U", "program": "dft", "energy_above_hull_meV_per_atom": 55, "band_gap_eV": 1.31, "magnetic_order": "antiferromagnetic"}, "notes_on_the_results": {"notes": ["The remaining notes are on the crystal's structure and ground state.", "Another structure of this formula, one from the Materials Project in space group P1, lies 44 meV per atom below the crystal."]}, "run_times": {"this_property": ["HSE06 single point with band energies (32 atoms, 16 k-points, bands at 1 k-point, spin-polarised): 91 s on 16 vCPUs (Intel Xeon)."]}}